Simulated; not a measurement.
{"formula": "BaSnS2", "space_group": "P2_1/c", "property": "pair of antisites", "of": {"defect": "Ba and Sn on each other's sites", "charge": 0}, "method": {"name": "r²SCAN+rVV10 supercell, relaxed in a fixed cell", "program": "dft", "known_error": "It wasn't checked against measurement; in our tests larger cells changed it by up to 0.52 eV, and may change it by more where the two atoms aren't neighbours or leave their sites."}, "notes": ["Two nearby atoms of unlike elements, from among Ba and Sn, were exchanged in a supercell of 64 atoms that repeats every 12.5 Å, and all atoms were relaxed in the fixed cell.", "Only the neutral defect was calculated, though in a crystal with a gap a charged one may cost less.", "The values leave out spin–orbit coupling.", "The remaining notes are on the crystal's structure and ground state.", "The gap in r²SCAN+rVV10 is typically 20 to 30% too narrow, by our tests."], "values": {"energy_to_exchange_two_nearby_atoms_eV": 1.08}, "structure": {"cell": {"a": 6.102, "b": 12.155, "c": 6.262, "beta": 97.26}, "sites": [["Ba", "4e", 0.063, 0.1188, 0.2594], ["Sn", "4e", 0.4527, 0.6317, 0.6979], ["S", "4e", 0.1311, 0.125, 0.7669], ["S", "4e", 0.4221, 0.6605, 0.1061]], "relaxed_in": "r²SCAN+rVV10", "starting_structure": "a measured one from the Crystallography Open Database"}, "ground_state": {"method": "r²SCAN+rVV10", "program": "dft", "energy_above_hull_meV_per_atom": 0, "magnetic_order": "none"}, "notes_on_the_results": {"notes": ["The cheapest pair is Ba–Sn (3.98 Å), whose exchange takes 1.08 eV.", "The mean distance to the atoms that were nearest to each site goes from 3.18 to 3.08 Å with Sn on Ba's site (6 S, which end at 2.64 to 3.57 Å) and from 2.57 to 3.13 Å with Ba on Sn's site (3 S). Those atoms are each site's nearest before the swap, and needn't be so afterwards. The distances that shorten by 0.4 Å or more, to under 3.6 Å, are 1 Ba–S from 3.70 to 3.26 Å, 2 S–Sn from 3.15 to 2.66 Å and 1 S–Sn from 3.19 to 2.74 Å. One Ba atom moves by 0.6 Å.", "The crystal's gap in r²SCAN+rVV10 is 2.02 eV, and the swap leaves no level deep in it, and no free electrons or holes.", "A learned potential (PET-OMat) gave DFT its first guesses, and found no other low minimum by pushing the atoms around this pair, leaving aside any in which it goes back. Also relaxed: Ba–Sn (3.91 Å), 0.07 eV higher; Ba–Sn (4.21 Å), 0.24 eV higher; Ba–Sn (4.37 Å), 0.36 eV higher; Ba–Sn (4.40 Å), 0.39 eV higher."]}, "run_times": {"this_property": ["The learned potential PET-OMat, relaxations of a supercell with an antisite pair (64 atoms, 5 defect positions): 43 s on 16 vCPUs (Intel Xeon).", "r²SCAN+rVV10 relaxation in a fixed cell, 6 runs (64 atoms, 5 k-points): from 21 s to 83 s (both of those: 5 steps) on 16 vCPUs, summing to 4.6 min.", "r²SCAN+rVV10 single point, 14 runs: from 7 s (16 atoms, 48 k-points) to 2.5 min (64 atoms, 5 k-points, spin-polarised) on 16 vCPUs, summing to 12 min.", "r²SCAN+rVV10 single point (16 atoms, 20 k-points): 11 s on 4 vCPUs (Intel Xeon).", "Together these used 4.7 vCPU-hours.", "Its runs, timed or not, include those on the perfect crystal."]}}